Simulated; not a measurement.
{"material": "amorphous SiO₂/largely crystalline HfO₂ with an oxide layer of 75% Pa and 25% B", "family": "dipole layers between amorphous silica and largely crystalline hafnia", "design": {"dopant": "B", "codopant": "Pa", "share": 75}, "added_cations_1e14_per_cm2": {"B": 1.81, "Pa": 5.44}, "method": "Learned potentials made this structure. NEP89 quenched the two films, and PET-MAD relaxed them, and then, with every mass set to 25 u, melted the middle of the stack at 5000 K, held it at 3200 K for 4.5 ps, cooled it to 1400 K in 9 ps and then to 100 K, and relaxed it. r²SCAN at 500 eV (PAW, Γ point, dipole correction) then relaxed it for up to 12 steps, towards 0.12 eV/Å. Atoms tagged 0 stayed where the potentials put them, and those tagged 2 moved as one body. The undoped stacks' and crystalline oxides' values were calculated beforehand in the DFT code, with the same PAW files. A threshold shift is the vacuum step of a blank, which is the same stack with a layer of HfO₂, less this stack's.", "check_against_measurements": "This method missed its check: for six elements, differences between mean shifts were 0.32 V off, where 0.25 was allowed and predicting no change gives 0.44. That supports a large change's direction, and not its size. The other quantities are unchecked. No measured shift was compared for B. No measured shift was compared for Pa.", "limits": "There is no silicon channel, gate metal or fixed charge, and the layer was put at the interface by hand. The potentials have no explicit long-range electrostatics. PET-MAD's energies favour large dipoles more than r²SCAN's do, so it probably exaggerates differences between layers. The slab's free faces can set its gap. The melt's height is fixed by an assumed volume for each oxide, which the added thickness mostly repeats.", "note": "This is one small glass. Its step scatters from glass to glass by 0.6 to 1.2 V, depending on the layer, so only the mean of many is a prediction. A state's shares are as the DFT code divides it among the atoms, and another division would give other shares.", "zero_of_the_shifts": "The blank only adds HfO₂ to HfO₂, which should shift nothing, yet its vacuum step lies 0.26 ± 0.05 V from that of the stack with no layer, for an unknown cause. So the zero of these shifts is unsure by about that much, and those from the blank were mostly more negative than the measured ones. This layer's mean shift is negative from the blank and positive from the stack with no layer, so the calculation doesn't show which way it moves a threshold.", "threshold_shift_of_all_cells_V": {"mean": -0.244, "standard_error": 0.064, "cells": 126, "mean_from_the_stack_with_no_layer": 0.022}, "r2SCAN": {"vacuum_step_hafnia_less_silica_eV": -0.36, "slab_gap_eV": 2.375, "highest_filled_state_shares": {"O": 0.96, "Si": 0.0, "Hf": 0.04, "Pa": 0.0, "B": 0.0}, "lowest_empty_state_shares": {"O": 0.1, "Si": 0.0, "Hf": 0.0, "Pa": 0.9, "B": 0.0}, "threshold_shift_V": -0.591, "largest_force_left_eV_per_angstrom": 0.091, "dopants": {"B": {"effective_coordination_number": 2.99, "oxygen_bond_angstrom": 1.368, "share_of_its_oxygens_on_Si": 0.4, "share_of_its_oxygens_on_Hf": 0.4}, "Pa": {"effective_coordination_number": 5.4, "oxygen_bond_angstrom": 2.173, "share_of_its_oxygens_on_Si": 0.25, "share_of_its_oxygens_on_Hf": 0.64}}, "Si_O_Si_bridges": 43, "oxygens_on_one_Si": 10, "O_O_bonds": 0}, "structure_from_the_learned_potentials": {"cell_angstrom": [10.5, 10.5, 29.0], "elements": "O O O O Si O O Si O O O Si O O Si O O Si O O O O O O O O O O Si O Si O Si O O Si O Si O O O O Si O Si O O Si O O Si Si Si O O Si O O O O O Si Si O Si Si O Si Si Si O O O O O O O O O O Hf Hf Hf Hf Hf O Hf O O Hf Hf O O O O O O O O Hf O O O Hf Hf O Hf O O Hf Hf O Hf O O Hf O O O O O O Hf O O Hf Hf Hf O O Hf Hf Hf O Hf O O O O O O O O O O O Pa O Pa O O O O Pa B O B O O Pa O Pa O O O O O Pa O O", "tags": "01000010101100001000110010110110011101110110101010101000111111100011011021212121222121112212122222112212122111122221211112211211211122221111122111111111111111111111111111", "positions_angstrom": [[1.927, 1.31, 7.437], [6.188, 3.13, 12.358], [3.949, 4.829, 5.666], [0.362, 1.265, 5.316], [1.901, 1.433, 5.804], [4.692, 8.739, 5.182], [4.776, 5.125, 13.821], [2.369, 4.428, 5.796], [10.125, 3.597, 15.265], [0.579, 6.617, 7.24], [0.83, 9.309, 11.907], [3.927, 5.475, 12.504], [9.398, 4.539, 7.017], [5.057, 4.369, 7.867], [8.849, 8.543, 5.862], [2.846, 0.21, 5.29], [4.539, 9.306, 11.734], [0.757, 1.27, 8.554], [10.086, 7.746, 5.14], [2.122, 8.178, 5.661], [9.168, 0.558, 12.06], [8.883, 4.096, 10.168], [7.41, 8.107, 5.229], [7.438, 3.297, 8.242], [5.404, 2.764, 9.846], [5.612, 6.641, 6.476], [4.965, 7.985, 9.417], [2.569, 8.309, 10.304], [5.364, 5.053, 6.436], [0.491, 4.123, 11.748], [4.942, 2.896, 11.376], [6.166, 9.104, 7.3], [8.04, 3.655, 6.765], [4.38, 1.386, 11.668], [0.43, 5.15, 9.334], [9.08, 8.136, 9.084], [9.86, 1.13, 7.749], [5.18, 0.144, 10.982], [6.379, 9.614, 14.204], [0.541, 2.543, 9.548], [2.357, 2.89, 5.242], [8.42, 9.411, 9.911], [7.991, 5.412, 10.486], [6.804, 4.389, 5.955], [7.536, 3.873, 12.864], [1.598, 4.3, 7.252], [6.727, 0.24, 11.37], [5.981, 8.136, 5.992], [8.113, 8.708, 12.461], [1.528, 5.65, 5.041], [7.54, 8.5, 14.002], [9.491, 1.085, 6.162], [6.12, 3.882, 8.953], [8.904, 10.156, 5.71], [3.611, 9.394, 7.488], [0.962, 7.053, 5.723], [3.871, 4.067, 11.637], [0.132, 8.194, 9.496], [8.476, 6.78, 9.774], [1.167, 0.045, 9.546], [6.51, 5.128, 9.894], [8.145, 9.958, 11.424], [4.064, 8.006, 10.772], [8.875, 8.168, 7.436], [4.966, 9.235, 8.379], [0.256, 5.11, 7.755], [4.448, 6.693, 11.585], [10.492, 3.892, 10.258], [3.306, 9.262, 5.888], [1.154, 9.122, 10.337], [5.02, 0.018, 9.381], [8.444, 2.309, 5.942], [2.486, 6.488, 23.897], [2.353, 0.132, 20.293], [2.481, 1.239, 23.9], [9.917, 6.152, 18.015], [5.983, 8.928, 23.955], [9.959, 0.194, 20.048], [4.23, 1.278, 21.945], [2.173, 9.1, 17.604], [9.484, 5.117, 22.425], [4.234, 2.532, 23.529], [0.735, 7.78, 23.527], [9.079, 0.695, 18.15], [7.732, 7.781, 23.527], [2.476, 4.962, 15.799], [2.607, 4.071, 17.877], [9.239, 1.97, 16.561], [7.733, 1.281, 21.944], [0.734, 2.53, 23.528], [9.153, 7.648, 16.859], [2.484, 8.929, 23.959], [9.819, 9.348, 17.743], [0.735, 4.002, 22.139], [0.73, 1.28, 21.943], [2.484, 3.68, 23.957], [9.482, 6.485, 23.897], [7.731, 6.531, 21.942], [2.154, 6.188, 18.096], [0.999, 9.528, 19.204], [5.982, 6.488, 23.897], [9.484, 3.676, 23.95], [4.285, 9.29, 16.216], [2.486, 10.367, 22.43], [0.583, 5.902, 19.73], [5.983, 1.239, 23.9], [5.983, 5.117, 22.426], [2.897, 8.224, 14.248], [9.38, 4.969, 20.355], [7.547, 3.772, 19.822], [4.404, 1.452, 19.857], [7.733, 9.254, 22.139], [5.984, 10.368, 22.429], [9.484, 8.925, 23.95], [5.984, 3.679, 23.954], [0.786, 2.012, 19.836], [4.231, 6.529, 21.94], [8.858, 8.67, 14.968], [6.026, 2.535, 19.808], [0.686, 7.444, 15.796], [6.112, 5.232, 20.335], [4.233, 4.002, 22.14], [4.233, 7.779, 23.527], [5.642, 10.261, 20.165], [6.853, 7.072, 14.256], [7.734, 2.532, 23.528], [2.673, 0.393, 16.662], [4.409, 9.592, 14.283], [4.234, 9.252, 22.14], [9.166, 2.474, 19.267], [9.443, 4.334, 17.23], [4.344, 5.996, 19.782], [9.485, 10.367, 22.427], [0.737, 9.253, 22.141], [2.484, 5.117, 22.427], [7.733, 4.004, 22.138], [4.524, 7.757, 18.889], [0.93, 0.976, 18.1], [4.206, 0.582, 18.045], [7.21, 0.207, 17.812], [2.708, 2.649, 19.503], [9.484, 1.235, 23.9], [0.732, 6.528, 21.943], [2.488, 5.269, 20.344], [7.839, 5.297, 12.113], [4.388, 4.666, 18.356], [6.457, 5.509, 15.692], [8.747, 2.833, 12.577], [0.573, 8.741, 13.998], [0.522, 7.805, 19.783], [1.972, 3.168, 13.778], [7.251, 7.857, 17.426], [8.708, 5.793, 15.928], [5.742, 9.316, 18.195], [9.168, 1.6, 12.959], [7.417, 4.07, 14.433], [9.673, 2.289, 15.315], [10.446, 6.817, 13.272], [2.67, 2.461, 16.622], [3.711, 3.231, 14.804], [0.649, 3.902, 18.515], [0.712, 4.929, 13.69], [2.434, 5.843, 12.935], [5.253, 3.596, 15.972], [4.831, 6.644, 16.304], [1.292, 10.233, 15.185], [9.621, 1.409, 14.241], [2.787, 7.256, 16.409], [7.591, 4.321, 17.879], [3.751, 0.875, 14.773]]}, "structure_after_r2SCAN": {"cell_angstrom": [10.5, 10.5, 29.0], "elements": "O O O O Si O O Si O O O Si O O Si O O Si O O O O O O O O O O Si O Si O Si O O Si O Si O O O O Si O Si O O Si O O Si Si Si O O Si O O O O O Si Si O Si Si O Si Si Si O O O O O O O O O O Hf Hf Hf Hf Hf O Hf O O Hf Hf O O O O O O O O Hf O O O Hf Hf O Hf O O Hf Hf O Hf O O Hf O O O O O O Hf O O Hf Hf Hf O O Hf Hf Hf O Hf O O O O O O O O O O O Pa O Pa O O O O Pa B O B O O Pa O Pa O O O O O Pa O O", "tags": "01000010101100001000110010110110011101110110101010101000111111100011011021212121222121112212122222112212122111122221211112211211211122221111122111111111111111111111111111", "positions_angstrom": [[1.927, 1.31, 7.437], [5.999, 3.128, 12.301], [3.949, 4.829, 5.666], [0.362, 1.265, 5.316], [1.901, 1.433, 5.804], [4.692, 8.739, 5.182], [4.579, 4.972, 13.723], [2.369, 4.428, 5.796], [9.982, 3.524, 15.196], [0.579, 6.617, 7.24], [0.841, 9.298, 11.87], [3.799, 5.406, 12.385], [9.398, 4.539, 7.017], [5.057, 4.369, 7.867], [8.849, 8.543, 5.862], [2.846, 0.21, 5.29], [4.394, 9.297, 11.694], [0.757, 1.27, 8.554], [10.086, 7.746, 5.14], [2.122, 8.178, 5.661], [9.042, 0.338, 12.13], [8.857, 4.079, 10.112], [7.41, 8.107, 5.229], [7.438, 3.297, 8.242], [5.379, 2.689, 9.771], [5.612, 6.641, 6.476], [4.958, 7.976, 9.409], [2.517, 8.241, 10.208], [5.364, 5.053, 6.436], [0.316, 4.067, 11.797], [4.815, 2.879, 11.259], [6.166, 9.104, 7.3], [8.04, 3.655, 6.765], [4.234, 1.385, 11.594], [0.434, 5.129, 9.341], [9.008, 8.106, 9.086], [9.86, 1.13, 7.749], [5.062, 0.135, 10.971], [6.147, 9.483, 14.131], [0.538, 2.533, 9.556], [2.357, 2.89, 5.242], [8.28, 9.359, 9.88], [7.949, 5.363, 10.492], [6.804, 4.389, 5.955], [7.384, 3.777, 12.839], [1.598, 4.3, 7.252], [6.603, 0.222, 11.388], [5.981, 8.136, 5.992], [7.833, 8.543, 12.351], [1.528, 5.65, 5.041], [7.296, 8.359, 13.904], [9.491, 1.085, 6.162], [6.106, 3.846, 8.943], [8.904, 10.156, 5.71], [3.611, 9.394, 7.488], [0.962, 7.053, 5.723], [3.765, 4.085, 11.396], [0.049, 8.19, 9.514], [8.42, 6.732, 9.756], [1.158, 0.019, 9.511], [6.463, 5.074, 9.917], [7.966, 9.85, 11.399], [4.003, 7.972, 10.726], [8.875, 8.168, 7.436], [4.966, 9.235, 8.379], [0.256, 5.11, 7.755], [4.39, 6.687, 11.587], [10.456, 3.875, 10.26], [3.306, 9.262, 5.888], [1.126, 9.098, 10.299], [4.974, 0.017, 9.366], [8.444, 2.309, 5.942], [2.176, 6.364, 23.771], [2.032, 0.043, 20.167], [2.172, 1.114, 23.774], [9.657, 6.044, 17.902], [5.674, 8.804, 23.83], [9.664, 0.113, 19.902], [3.921, 1.154, 21.82], [1.92, 9.023, 17.526], [9.175, 4.992, 22.3], [3.924, 2.407, 23.404], [0.425, 7.656, 23.402], [8.794, 0.615, 18.011], [7.423, 7.656, 23.402], [2.173, 4.898, 15.582], [2.319, 3.952, 17.812], [8.931, 1.981, 16.479], [7.423, 1.156, 21.819], [0.424, 2.406, 23.403], [8.939, 7.542, 16.73], [2.175, 8.804, 23.834], [9.535, 9.252, 17.64], [0.426, 3.878, 22.014], [0.42, 1.155, 21.818], [2.175, 3.555, 23.832], [9.173, 6.36, 23.772], [7.422, 6.406, 21.817], [1.843, 6.036, 17.965], [0.69, 9.419, 19.088], [5.672, 6.363, 23.772], [9.174, 3.552, 23.825], [4.093, 9.104, 16.154], [2.177, 10.242, 22.305], [0.286, 5.79, 19.623], [5.674, 1.114, 23.774], [5.674, 4.993, 22.301], [2.623, 8.172, 14.199], [9.072, 4.849, 20.222], [7.24, 3.68, 19.71], [4.12, 1.318, 19.735], [7.424, 9.129, 22.014], [5.674, 10.243, 22.304], [9.175, 8.8, 23.825], [5.675, 3.554, 23.829], [0.493, 1.901, 19.747], [3.922, 6.404, 21.815], [8.63, 8.557, 14.843], [5.726, 2.422, 19.685], [0.468, 7.416, 15.728], [5.802, 5.126, 20.207], [3.924, 3.877, 22.014], [3.924, 7.655, 23.402], [5.335, 10.111, 20.006], [6.627, 6.93, 14.189], [7.425, 2.407, 23.402], [2.351, 0.349, 16.601], [4.175, 9.494, 14.236], [3.924, 9.127, 22.015], [8.856, 2.383, 19.127], [9.188, 4.212, 17.16], [4.041, 5.898, 19.666], [9.176, 10.242, 22.302], [0.428, 9.129, 22.015], [2.175, 4.992, 22.302], [7.424, 3.879, 22.013], [4.213, 7.611, 18.673], [0.646, 0.888, 17.959], [3.969, 0.451, 17.915], [6.952, 0.062, 17.683], [2.427, 2.524, 19.376], [9.175, 1.11, 23.775], [0.423, 6.403, 21.817], [2.195, 5.142, 20.212], [7.794, 5.192, 12.112], [4.095, 4.58, 18.239], [6.29, 5.44, 15.699], [8.481, 2.634, 12.452], [0.364, 8.711, 13.907], [0.224, 7.695, 19.653], [1.931, 3.128, 13.633], [6.977, 7.648, 17.196], [8.483, 5.68, 15.818], [5.473, 9.186, 18.047], [8.954, 1.462, 12.926], [7.224, 3.949, 14.404], [9.437, 2.261, 15.246], [10.379, 6.802, 13.211], [2.44, 2.4, 16.51], [3.602, 3.108, 14.734], [0.358, 3.783, 18.431], [0.687, 4.898, 13.716], [2.287, 5.787, 12.74], [5.063, 3.525, 15.94], [4.525, 6.464, 16.103], [1.055, 10.211, 15.119], [9.38, 1.348, 14.222], [2.572, 7.19, 16.383], [7.309, 4.281, 17.761], [3.58, 0.774, 14.749]]}, "run_times": ["melt and quench of 2 cells with the learned potential PET-MAD, 64 runs (170 atoms): 2,174 to 5,826 s each on 4 vCPUs (AMD EPYC, Intel Xeon).", "r²SCAN relaxation, 128 runs (170 atoms): 224 to 2,794 s each on 16 vCPUs (AMD EPYC, Intel Xeon).", "HSE06 single point, 4 runs (170 atoms): 547 to 1,471 s each on 16 vCPUs (AMD EPYC, Intel Xeon)."]}